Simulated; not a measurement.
{"property": "hyperfine couplings of a paramagnetic defect, as ESR and ENDOR would see them", "host": "tetragonal SrTiO₃", "formula": "SrTiO3", "defect": "a vacancy of O next to a vacancy of Ti", "symbol": "v_O–v_Ti", "charge": -1, "spin_S": "1/2", "lies_on": "site 1 of O's 2 kinds (4 Sr and 2 Ti at a mean 2.49 Å in the crystal)", "method": "Every coupling is calculated by DFT, and not measured, in the plane-wave PAW program VASP 6.6.1 (a patched build), with the tensors as in Szász, Hornos, Marsman and Gali (Phys. Rev. B 88, 075202). Each is under its method's name: the screened hybrid HSE06; DD-PBE0, an unscreened hybrid with a share of 1/ε∞ = 0.177 of exact exchange (with ε∞ from r²SCAN in our DFT code); the meta-GGA r²SCAN; or the GGA PBEsol. With less exact exchange a trapped carrier tends to spread further. The cell has 130 sites, on r²SCAN's lattice from our DFT code, with the Γ point alone, a cutoff of 400 eV and the PAW files O, Sr_sv_GW and Ti_sv. The starting structure and the spin came from an earlier search over sites, shapes and spins, in r²SCAN and HSE06 in our DFT code. HSE06 relaxed it at that spin, aiming at forces under 0.05 eV/Å. Each method was then made self-consistent at that one structure and spin, from HSE06's orbitals. The contact term includes VASP's perturbative term for the core's polarisation at O and Ti, which VASP finds with a GGA's potential in every method. It leaves out the frozen core's polarisation at Sr. The calculation is scalar-relativistic, with no spin–orbit coupling, and so has no g shift and no orbital term. It has no vibrations either. Nuclear spins, moments and abundances are from EasySpin's table, after Stone (IAEA INDC(NDS)-0658 and 0650).", "lab_check": "For nuclei other than transition-metal guests' own, the method passed its check against 73 measured couplings of 45 centres: HSE06's median error in a coupling's size was 7%, with 65 within 30%. DD-PBE0's was 7%, r²SCAN's 10% and PBEsol's 19%. HSE06's median error in 16 measured quadrupole couplings' sizes was 8%, and 58 of 71 centres had the point group of their source's model. Signs weren't checked, and many of the measured values were read from abstracts or from others' tables. Another 8 measured centres have no finished calculation.", "known_error": "In tests in HSE06 on a few centres, the largest coupling of the atom with the most spin changed by up to 7% in a cell twice as large (5 centres, in SiC, AlN, Si₃N₄ and HfO₂), by up to 3% with a higher cutoff and finer grids (9 centres), and by under 1% when relaxed further (10). In the first two of those tests, weaker couplings changed by up to 11% and 6%. All of those were at the Γ point. For five more centres in smaller cells of InGaZnO₄, In₂O₃ and ZnO, three of them at a mean-value point, the higher cutoff and finer grids changed none by over 4%. In narrower gaps the spin reaches further, and the errors are larger: for Se⁺ in Si, in PBEsol, 512 sites on a mesh changed the nearest Si's coupling by about 20%, and a weaker one by over a factor of two. Each PAW file was tested on a few small radicals or free ions, against all-electron X2C in PySCF in the same functional, with the coupling's operator by our own code. Each isotope below has VASP's error in a for the worst test with s-like spin, and for the worst with pure p or d spin, whose a comes from polarisation alone, where there was such a test. Those errors are percentages of the all-electron HSE06 value, and a positive one lies on the side away from zero. With p or d spin, much of r²SCAN's and PBEsol's difference from HSE06 in a is this error in the core's treatment, so b and the atoms' spins compare the functionals more fairly. The field gradients weren't tested in that way. Quadrupole couplings of B, Zn, Ga, Ge and In may be somewhat off. Searching 61 defects again, with three times the random moves, found a lower state at 7 of their 183 stable charges (4%).", "definitions": "Couplings are for H = S·A·I, with the state's whole spin S, and include the sign of the isotope's magnetic moment. The isotropic part a is the contact term. The axial part b is half of the dipolar principal value of largest size, so an axial tensor has a + 2b along its axis and a − b across it. At g = 2, 28.0 MHz splits a line by 1 mT. Vzz is the electric field gradient's principal value of largest size, and η is |Vxx − Vyy|/|Vzz|. In the methods other than HSE06, b and Vzz are from the principal values whose axes lie nearest to HSE06's. An atom's spin is the net spin, in electrons, of all the space that is nearer to it than to any other atom, so a vacancy's is shared among its neighbours. The parts by angular momentum are those within its PAW sphere, which misses much of a diffuse orbital and can take in some of a neighbour's. Places are in Å from the defect's middle. They and the axes are in the Cartesian frame of the primitive cell below. A small v is a vacancy.", "notes": ["In the search this charge was never the lowest, at any Fermi level in the gap, so it would be seen only out of equilibrium, as after light or irradiation.", "A list of an atom's neighbours stops at twelve, so more can lie within its range of lengths.", "In the search for starts, HSE06's perfect cell of this host gained energy by distorting, so some of the distortion here may be the host's own."], "structure_in_HSE06": {"in_words": "A 6-fold site of Ti is empty. A 6-fold site of O is empty. The two empty sites are 1.96 Å apart.", "atoms_as_element_x_y_z_spin": ["O -1.51 -1.43 -0.83 0.01", "O 1.42 -1.47 -0.49 0.76", "Ti 0.00 -0.02 3.08 0.00", "O 1.53 1.44 -0.99 0.01", "O -1.43 1.54 -0.85 0.00", "O 0.01 -0.08 -3.10 0.01", "O -1.33 -1.32 2.64 0.00", "O 1.35 -1.29 2.74 0.00", "O -1.39 1.35 2.67 0.00", "O 1.27 1.38 2.75 0.00", "Sr -2.78 0.00 0.95 0.00", "Sr 0.03 2.78 0.94 0.00", "Sr 2.81 0.03 0.98 0.00", "Sr -0.03 -2.82 1.00 0.00", "Sr 0.02 2.55 -2.76 0.00", "Sr -2.56 -0.02 -2.75 0.00", "Sr 2.67 0.05 -2.83 0.00", "Sr -0.04 -2.70 -2.83 0.00", "O 2.71 -2.81 0.90 0.24"]}, "spin_on_all_atoms_by_element": {"HSE06": {"O": 1.05, "Sr": -0.01, "Ti": -0.04}, "DD-PBE0": {"O": 1.05, "Sr": -0.01, "Ti": -0.04}, "r²SCAN": {"O": 1.05, "Sr": -0.01, "Ti": -0.04}, "PBEsol": {"O": 1.04, "Sr": -0.01, "Ti": -0.03}}, "isotopes": {"¹⁷O": {"I": "5/2", "γ/2π_MHz/T": -5.774, "Q_barn": -0.0256, "natural_abundance_percent": 0.038, "tests_on_radicals": {"with s-like spin": {"all_electron_a_in_HSE06_MHz": -275, "VASP's_error_percent": {"HSE06": 3, "r²SCAN": 15, "PBEsol": 6}}, "with pure p spin": {"all_electron_a_in_HSE06_MHz": -58.8, "VASP's_error_percent": {"HSE06": 5, "r²SCAN": 69, "PBEsol": 19}}, "VASP's_error_in_b_in_HSE06_percent": 2}}, "⁴⁷Ti": {"I": "5/2", "γ/2π_MHz/T": -2.404, "Q_barn": 0.302, "natural_abundance_percent": 7.44, "tests_on_radicals": {"with pure d spin": {"all_electron_a_in_HSE06_MHz": 54.8, "VASP's_error_percent": {"HSE06": 21, "r²SCAN": -7}}, "with s-like spin": {"all_electron_a_in_HSE06_MHz": -40.1, "VASP's_error_percent": {"HSE06": -18, "r²SCAN": 28, "PBEsol": -20}}, "VASP's_error_in_b_in_HSE06_percent": 6}}, "⁸⁷Sr": {"I": "9/2", "γ/2π_MHz/T": -1.851, "Q_barn": 0.305, "natural_abundance_percent": 7.0, "tests_on_radicals": {"with s-like spin": {"all_electron_a_in_HSE06_MHz": -405, "VASP's_error_percent": {"HSE06": -2, "r²SCAN": 24, "PBEsol": -1}}, "VASP's_error_in_b_in_HSE06_percent": 8}}}, "about_the_shells": "No symmetry was imposed on the runs. The approximate point group has those of the crystal's operations that keep the nearby atoms within 0.07 Å (0.2 Å in a flexible network, if its bonds match), and the main spins and their couplings within 15%, in HSE06 or on a mesh if one was run. Spins and tensors are averaged over it, since the supercell and its k-point often have less symmetry than the defect. Where they split like nuclei by more than that, the group found is too low. A shell is the nuclei of one element that lie about as far from the defect's middle and whose principal values match within about 5% of the largest, by symmetry or by chance. Its values are their mean, and its place, neighbours and axis are those of one of them. Only the defect's own atoms, those with the most spin and the most strongly coupled are given, and none that lies nearly as close to the defect's image in the next cell. The values are for one frozen structure, whose spin can be gathered on fewer atoms than ESR finds. A real centre that hops or tunnels between like distortions shows their average, and one on another of the host's sites may differ.", "approximate_point_group": "C1", "shells": [{"nucleus": "¹⁷O", "count": 1, "role": "the one with the most spin in HSE06", "place_Å": "1.42 -1.47 -0.49", "neighbours": "1 Ti at 2.00 Å and 4 Sr at 2.49 to 3.06 Å", "spin_on_each_atom": {"HSE06": 0.764, "DD-PBE0": 0.729, "r²SCAN": 0.71, "PBEsol": 0.607}, "spin_in_its_sphere_in_HSE06": {"s": 0.01, "p": 0.622}, "isotropic_a_MHz": {"HSE06": -37.8, "DD-PBE0": -31.6, "r²SCAN": -79.7, "PBEsol": -20.1}, "core's_part_of_a_in_HSE06_MHz": 99.0, "axial_b_MHz": {"HSE06": -114, "DD-PBE0": -109, "r²SCAN": -107, "PBEsol": -89.0}, "principal_values_in_HSE06_MHz": [-266, 76.6, 76.3], "axis_of_b_in_HSE06": "0.47 -0.49 0.74", "quadrupole_coupling_eQVzz/h_MHz": {"HSE06": -13.3, "DD-PBE0": -12.6, "r²SCAN": -12.2, "PBEsol": -9.96}, "η_in_HSE06": 0.15}, {"nucleus": "¹⁷O", "count": 1, "place_Å": "2.71 -2.81 0.90", "from_the_nearest_atom_with_the_most_spin_Å": 2.32, "neighbours": "2 Ti at 1.88 to 2.08 Å and 2 Sr at 2.74 to 2.75 Å", "spin_on_each_atom": {"HSE06": 0.239, "DD-PBE0": 0.259, "r²SCAN": 0.26, "PBEsol": 0.291}, "spin_in_its_sphere_in_HSE06": {"s": 0.007, "p": 0.21}, "isotropic_a_MHz": {"HSE06": -45.7, "DD-PBE0": -41.3, "r²SCAN": -56.0, "PBEsol": -31.2}, "core's_part_of_a_in_HSE06_MHz": 34.5, "axial_b_MHz": {"HSE06": -39.4, "DD-PBE0": -42.1, "r²SCAN": -42.2, "PBEsol": -45.0}, "principal_values_in_HSE06_MHz": [-125, -6.82, -5.65], "axis_of_b_in_HSE06": "-0.66 0.68 -0.33", "quadrupole_coupling_eQVzz/h_MHz": {"HSE06": -3.13, "DD-PBE0": -3.47, "r²SCAN": -3.41, "PBEsol": -3.93}, "η_in_HSE06": 0.43}, {"nucleus": "¹⁷O", "count": 1, "place_Å": "4.08 -4.10 2.89", "from_the_nearest_atom_with_the_most_spin_Å": 5.04, "neighbours": "2 Ti at 1.89 to 2.05 Å and 2 Sr at 2.73 Å", "spin_on_each_atom": {"HSE06": 0.017, "DD-PBE0": 0.021, "r²SCAN": 0.026, "PBEsol": 0.042}, "spin_in_its_sphere_in_HSE06": {"s": 0.001, "p": 0.015}, "isotropic_a_MHz": {"HSE06": -3.3, "DD-PBE0": -3.37, "r²SCAN": -5.33, "PBEsol": -3.56}, "core's_part_of_a_in_HSE06_MHz": 2.55, "axial_b_MHz": {"HSE06": -2.99, "DD-PBE0": -3.64, "r²SCAN": -4.36, "PBEsol": -6.52}, "principal_values_in_HSE06_MHz": [-9.28, -0.32, -0.3], "axis_of_b_in_HSE06": "0.27 -0.24 0.93", "quadrupole_coupling_eQVzz/h_MHz": {"HSE06": -1.17, "DD-PBE0": -1.04, "r²SCAN": -0.95, "PBEsol": -0.85}, "η_in_HSE06": 0.55}, {"nucleus": "⁴⁷Ti", "count": 1, "place_Å": "2.80 -2.84 -0.98", "from_the_nearest_atom_with_the_most_spin_Å": 2.0, "neighbours": "6 O at 1.84 to 2.03 Å", "spin_on_each_atom": {"HSE06": -0.037, "DD-PBE0": -0.035, "r²SCAN": -0.034, "PBEsol": -0.026}, "spin_in_its_sphere_in_HSE06": {"s": -0.002, "p": -0.002, "d": -0.037}, "isotropic_a_MHz": {"HSE06": 3.81, "DD-PBE0": 3.67, "r²SCAN": 6.08, "PBEsol": 3.63}, "core's_part_of_a_in_HSE06_MHz": -1.98, "axial_b_MHz": {"HSE06": -0.43, "DD-PBE0": -0.46, "r²SCAN": -0.51, "PBEsol": -0.58}, "principal_values_in_HSE06_MHz": [4.57, 3.91, 2.96], "axis_of_b_in_HSE06": "0.72 -0.70 -0.05", "quadrupole_coupling_eQVzz/h_MHz": {"HSE06": -17.4, "DD-PBE0": -18.1, "r²SCAN": -18.2, "PBEsol": -20.1}, "η_in_HSE06": 0.81}, {"nucleus": "⁸⁷Sr", "count": 1, "place_Å": "-0.03 -2.82 1.00", "from_the_nearest_atom_with_the_most_spin_Å": 2.49, "neighbours": "11 O at 2.49 to 2.92 Å", "spin_on_each_atom": {"HSE06": -0.004, "DD-PBE0": -0.004, "r²SCAN": -0.004, "PBEsol": -0.003}, "spin_in_its_sphere_in_HSE06": {"s": -0.002, "d": -0.003}, "isotropic_a_MHz": {"HSE06": 3.27, "DD-PBE0": 3.12, "r²SCAN": 4.4, "PBEsol": 2.66}, "axial_b_MHz": {"HSE06": -0.28, "DD-PBE0": -0.27, "r²SCAN": -0.24, "PBEsol": -0.25}, "principal_values_in_HSE06_MHz": [3.63, 3.48, 2.7], "axis_of_b_in_HSE06": "0.44 0.72 -0.53", "quadrupole_coupling_eQVzz/h_MHz": {"HSE06": -24.8, "DD-PBE0": -25.8, "r²SCAN": -27.1, "PBEsol": -28.0}, "η_in_HSE06": 0.1}, {"nucleus": "⁸⁷Sr", "count": 1, "place_Å": "2.81 0.03 0.98", "from_the_nearest_atom_with_the_most_spin_Å": 2.51, "neighbours": "11 O at 2.51 to 2.84 Å", "spin_on_each_atom": {"HSE06": -0.004, "DD-PBE0": -0.004, "r²SCAN": -0.004, "PBEsol": -0.003}, "spin_in_its_sphere_in_HSE06": {"s": -0.002, "d": -0.003}, "isotropic_a_MHz": {"HSE06": 2.69, "DD-PBE0": 2.56, "r²SCAN": 3.85, "PBEsol": 2.23}, "axial_b_MHz": {"HSE06": -0.2, "DD-PBE0": -0.19, "r²SCAN": -0.16, "PBEsol": -0.19}, "principal_values_in_HSE06_MHz": [2.96, 2.81, 2.29], "axis_of_b_in_HSE06": "0.69 0.55 0.48", "quadrupole_coupling_eQVzz/h_MHz": {"HSE06": -34.9, "DD-PBE0": -35.5, "r²SCAN": -37.0, "PBEsol": -36.5}, "η_in_HSE06": 0.66}, {"nucleus": "⁴⁷Ti", "count": 1, "place_Å": "2.74 -2.77 2.98", "from_the_nearest_atom_with_the_most_spin_Å": 3.94, "neighbours": "6 O at 1.85 to 2.08 Å", "spin_on_each_atom": {"HSE06": -0.004, "DD-PBE0": -0.005, "r²SCAN": -0.005, "PBEsol": -0.006}, "spin_in_its_sphere_in_HSE06": {"d": -0.005}, "isotropic_a_MHz": {"HSE06": 0.72, "DD-PBE0": 0.75, "r²SCAN": 1.45, "PBEsol": 1.0}, "core's_part_of_a_in_HSE06_MHz": -0.25, "axial_b_MHz": {"HSE06": -0.13, "DD-PBE0": -0.14, "r²SCAN": -0.12, "PBEsol": -0.15}, "principal_values_in_HSE06_MHz": [0.88, 0.83, 0.46], "axis_of_b_in_HSE06": "0.04 0.00 1.00", "quadrupole_coupling_eQVzz/h_MHz": {"HSE06": 6.74, "DD-PBE0": 6.9, "r²SCAN": 7.01, "PBEsol": 7.21}, "η_in_HSE06": 0.71}, {"nucleus": "⁸⁷Sr", "count": 1, "place_Å": "-0.04 -2.70 -2.83", "from_the_nearest_atom_with_the_most_spin_Å": 3.02, "neighbours": "12 O at 2.64 to 3.02 Å", "spin_on_each_atom": {"HSE06": 0.0, "DD-PBE0": 0.0, "r²SCAN": 0.0, "PBEsol": 0.0}, "isotropic_a_MHz": {"HSE06": 0.57, "DD-PBE0": 0.61, "r²SCAN": 0.91, "PBEsol": 0.76}, "axial_b_MHz": {"HSE06": -0.24, "DD-PBE0": -0.23, "r²SCAN": -0.21, "PBEsol": -0.17}, "principal_values_in_HSE06_MHz": [0.81, 0.8, 0.1], "axis_of_b_in_HSE06": "0.48 0.42 0.77", "quadrupole_coupling_eQVzz/h_MHz": {"HSE06": 26.6, "DD-PBE0": 25.7, "r²SCAN": 26.1, "PBEsol": 21.7}, "η_in_HSE06": 0.36}], "agreement_between_methods": {"about": "Each is against HSE06. The overlap is 1 − Σ|s − s′|/Σ(|s| + |s′|) over all atoms, and is 1 where their spins are the same. The counts and the mean are over the shells above that have a principal value of 5 MHz or more in HSE06, and the mean is of the changes' sizes, in the principal value whose axis lies nearest to that of HSE06's largest.", "DD-PBE0": {"overlap_of_the_atoms'_spins": 0.97, "shells_with_the_same_sign_of_a": "3 of 3", "same_strongest_shell": true, "mean_change_in_the_largest_principal_value_percent": 7}, "r²SCAN": {"overlap_of_the_atoms'_spins": 0.95, "shells_with_the_same_sign_of_a": "3 of 3", "same_strongest_shell": true, "mean_change_in_the_largest_principal_value_percent": 25}, "PBEsol": {"overlap_of_the_atoms'_spins": 0.85, "shells_with_the_same_sign_of_a": "3 of 3", "same_strongest_shell": true, "mean_change_in_the_largest_principal_value_percent": 36}}, "host_crystal": {"space_group": "I4/mcm", "primitive_cell_Å": ["-5.5178 0.0000 0.0000", "0.0000 -5.5178 0.0000", "2.7589 2.7589 3.9129"], "supercell_matrix": [[-2, 1, 0], [-1, -1, 1], [2, 1, 3]], "nearest_image_Å": 12.3}, "run_times": ["a rough start in PBEsol or PBEsol+U, an HSE06 relaxation, and the couplings in HSE06 and then in the three other methods, in VASP (128 atoms): 7,766 s on 16 vCPUs (AMD EPYC)."]}